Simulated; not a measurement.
{"formula": "NaGaSi2O6", "space_group": "C2/c", "property": "lattice thermal conductivity", "of": {"temperature_K": 600}, "method": {"name": "the phonons' Boltzmann equation with three-phonon, four-phonon and isotope scattering, and wave-like tunnelling between branches, on forces from r²SCAN", "program": "The DFT code, phono3py 4.13 and FourPhonon 1.3, with our own scripts for the force constants", "known_error": "In our test of r²SCAN near 300 K on 44 crystals that are bonded in three dimensions, it lay typically 13% above single crystals' measured values and 50% above polycrystals', and one in ten was off by a factor of 2."}, "notes": ["The conductivity is a mean over directions, for the perfect lattice as it is at 0 K, whether or not that survives to this temperature.", "The force constants were fitted to the forces in 70 randomly displaced supercells, with Born charges found by perturbation theory with r²SCAN.", "The strongest bonds set the cubic forces' share, which says little of a loosely held atom.", "The carriers' medians are weighted by the heat that each mode carries, and that of the free path needn't be the product of the other two. These medians follow whichever modes still carry the heat, so more scattering can raise them.", "Branches are counted from the lowest at each wavevector.", "The phonons' mesh has 350 wavevectors, and a listed mode's share of the heat is that of all its equivalent wavevectors together. The modes nearest Γ also stand for the longer waves that the mesh misses, so their shares, and those of the lowest frequencies, depend on the mesh. The four-phonon rates are sampled at random, so the lifetime and share of a mode that is scattered mostly that way can be far off.", "Tunnelling between branches is in the conductivity, and is left out of the shares of the heat and of the medians.", "An element's sites are numbered in the order in which the structure lists them.", "Wavevectors q are in the reciprocal axes of the conventional cell.", "The remaining notes are on the crystal's structure and ground state.", "The gap in r²SCAN is typically 20 to 30% too narrow, by our tests."], "values": {"conductivity_W_per_m_K": 3.7, "conductivity_by_axis_W_per_m_K": {"a": 3.0, "b": 3.2, "c": 4.9}, "principal_conductivities_W_per_m_K": [3.0, 3.2, 5.0], "isotopically_pure_conductivity_W_per_m_K": 3.8, "conductivity_in_100_nm_grains_W_per_m_K": 3.2, "conductivity_by_axis_within_one_100_nm_grain_W_per_m_K": {"a": 2.5, "b": 2.6, "c": 4.5}, "frequency_below_which_heat_is_carried_in_100_nm_grains_cm-1": {"50%": 104, "90%": 540}, "percent_of_heat_by_the_lowest_three_branches_in_100_nm_grains": 58, "lattice_thermal_diffusivity_mm2_per_s": 1.1, "isochoric_heat_capacity_MJ_per_m3_K": 3.46, "heat_carriers": {"median_free_path_nm": 9.7, "median_speed_km_per_s": 3.9, "median_lifetime_ps": 2.5, "percent_of_heat_capacity_that_carries_half_the_heat": 0.77}, "frequency_below_which_heat_is_carried_cm-1": {"50%": 87, "90%": 462}, "percent_of_heat_by_frequency_cm-1": {"0 to 100": 57, "100 to 200": 19, "200 to 300": 8, "300 to 400": 4, "400 to 500": 2, "500 to 600": 2, "600 to 700": 1, "700 to 800": 1, "over 800": 5}, "percent_of_heat_by_branch": {"1": 19, "2": 26, "3": 20, "4": 2, "5": 1, "6": 1, "7 to 60": 31}, "modes_that_carry_the_most_heat": [{"branch": 3, "at": "q = (1/5, 0, 0)", "equivalent_wavevectors": 2, "frequency_cm-1": 56, "speed_km_per_s": 7.5, "lifetime_ps": 11, "percent_of_heat": 3.9}, {"branch": 2, "at": "q = (1/5, 1/5, 0)", "equivalent_wavevectors": 4, "frequency_cm-1": 44, "speed_km_per_s": 4.0, "lifetime_ps": 21, "percent_of_heat": 3.7}, {"branch": 3, "at": "q = (0, 1/5, 0)", "equivalent_wavevectors": 2, "frequency_cm-1": 56, "speed_km_per_s": 7.2, "lifetime_ps": 10, "percent_of_heat": 3.6}, {"branch": 2, "at": "q = (0, 0, 1/7)", "equivalent_wavevectors": 2, "frequency_cm-1": 43, "speed_km_per_s": 4.4, "lifetime_ps": 15, "percent_of_heat": 2.3}, {"branch": 2, "at": "q = (0, 1/5, 0)", "equivalent_wavevectors": 2, "frequency_cm-1": 37, "speed_km_per_s": 4.6, "lifetime_ps": 16, "percent_of_heat": 2.3}, {"branch": 1, "at": "q = (0, 0, 1/7)", "equivalent_wavevectors": 2, "frequency_cm-1": 38, "speed_km_per_s": 4.0, "lifetime_ps": 15, "percent_of_heat": 1.9}, {"branch": 3, "at": "q = (1/5, 1/5, 0)", "equivalent_wavevectors": 4, "frequency_cm-1": 79, "speed_km_per_s": 6.9, "lifetime_ps": 3.3, "percent_of_heat": 1.8}, {"branch": 1, "at": "q = (1/5, 0, 0)", "equivalent_wavevectors": 2, "frequency_cm-1": 27, "speed_km_per_s": 4.0, "lifetime_ps": 18, "percent_of_heat": 1.8}], "heat_capacity_weighted_anharmonic_linewidth_percent_of_frequency": 3.6, "cubic_forces_at_classical_thermal_displacements_percent_of_harmonic": 19, "four_phonon_percent_of_heat_carrying_phonons_scattering": 16, "tunnelling_percent_of_conductivity": 22}, "structure": {"cell": {"a": 9.566, "b": 8.696, "c": 5.277, "beta": 107.73}, "sites": [["Na", "4e", 0, 0.2001, 0.25], ["Ga", "4e", 0, 0.5976, 0.25], ["Si", "8f", 0.2087, 0.0913, 0.7668], ["O", "8f", 0.1121, 0.4215, 0.1341], ["O", "8f", 0.1408, 0.2592, 0.6965], ["O", "8f", 0.1472, 0.0098, 0.9914]], "relaxed_in": "r²SCAN", "starting_structure": "a measured one from the Crystallography Open Database"}, "ground_state": {"method": "r²SCAN", "program": "dft", "energy_above_hull_meV_per_atom": 0, "magnetic_order": "none"}, "notes_on_the_results": {"notes": ["The direction of the lowest principal value lies 4° from a.", "The conductivity would be 17% higher without four-phonon scattering, and unchanged in the relaxation-time approximation.", "Our own correction for the longest sound waves, which phono3py's mesh samples poorly, gives 12% of the conductivity.", "The grains' walls are taken to scatter every phonon. The conductivity in grains includes 0.82 W/(m K) of tunnelling, which was calculated again with the walls' scattering added to the modes' widths. The values by axis within one grain include tunnelling.", "Tunnelling isn't calculated again for the mean values without four-phonon scattering and with one isotope of each element, but is held at 0.81 W/(m K).", "By the fitted force constants, the lowest optical mode at Γ is 120 cm⁻¹, with 81% of its kinetic energy on Na; and the lowest mode of the waves that double the cell, at the zone-boundary point q = (1, 0, 0), is 75 cm⁻¹, with 46% of its kinetic energy on O (33% on O3 and 10% on O1), 23% on Na, 18% on Ga and 13% on Si. A mode can be low because its atoms are heavy, so these shares needn't show which atom is held most loosely.", "A separate calculation of its harmonic spectrum, by frozen waves, found no imaginary mode at its own wavevectors."]}, "run_times": {"this_property": ["Drawing of randomly displaced supercells: 3 s on 4 vCPUs (Intel Xeon).", "r²SCAN single point, 24 runs: from 10 s (100 atoms, 2 k-points) to 49 s (100 atoms, 2×2×2 k-mesh) on 4 vCPUs, summing to 9.0 min.", "r²SCAN single point, 50 runs: from 6 s (60 atoms, 2×2×2 k-mesh) to 24 s (100 atoms, 2×2×2 k-mesh) on 16 vCPUs, summing to 10 min.", "r²SCAN DFPT permittivity and Born charges with their ground state (20 atoms, 45 k-points, further k-points of its own for the field's response): 20 s on 4 vCPUs (AMD EPYC 9R45).", "phono3py and FourPhonon, phonon Boltzmann transport with three-phonon scattering and randomly sampled four-phonon processes, after a fit of force constants to given forces (20 atoms, 350 three-phonon q-points): 6.0 min on 16 vCPUs (AMD EPYC).", "Together these used 4.9 vCPU-hours."]}}